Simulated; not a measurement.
{"formula": "La2Cu3Zn2", "space_group": "C2/m", "property": "plasma frequency and Fermi velocity", "method": {"name": "r²SCAN", "program": "The DFT code and BoltzTraP2 26.3.1", "known_error": "In our tests on 28 metals, its plasma frequencies missed the measured ones by 13% in the median and were mostly too high, most of all in the magnets Fe and FeSn, at 1.7 and 2.6 times the measured."}, "notes": ["BoltzTraP2 interpolated the bands from 2871 irreducible k-points. The sums over the Fermi surface are at 300 K, without spin–orbit coupling. The plasma frequency is Drude's, unscreened. All electrons are taken to have one mean free path λ, which isn't calculated. Correlations that make electrons heavier are left out."], "structure": {"cell": {"a": 10.579, "b": 4.279, "c": 6.849, "beta": 110.59}, "sites": [["La", "4i", 0.3249, 0, 0.2816], ["Cu", "2a", 0, 0, 0], ["Cu", "4i", 0.0534, 0, 0.3702], ["Zn", "4i", 0.4072, 0, 0.8173]], "relaxed_in": "r²SCAN", "starting_structure": "a calculated one from the Alexandria database"}, "values": {"plasma_frequency_eV": 3.33, "rms_fermi_velocity_1e5_m_per_s": 3.56, "resistivity_times_mean_free_path_1e-16_ohm_m2": 17.2, "lowest_plasma_frequency_eV": 2.72, "highest_plasma_frequency_eV": 4.01, "resistivity_times_mean_free_path_along_best_axis_1e-16_ohm_m2": 13.0, "resistivity_times_mean_free_path_along_worst_axis_1e-16_ohm_m2": 23.5}, "ground_state": {"method": "r²SCAN", "program": "dft", "energy_above_hull_meV_per_atom": 55, "magnetic_order": "none"}, "notes_on_the_results": {"notes": ["The plasma frequency is 4.01 eV along b, 3.12 at 3° from the normal to the ab plane and 2.72 at 3° from a, with a root mean square of 3.33. On their own k-mesh, these sums have 0.69 states per eV and atom at the Fermi level.", "The resistivity times λ is 13.0 × 10⁻¹⁶ Ω m² along b, 18.3 at 4° from the normal to the ab plane and 23.5 at 4° from a, with a harmonic mean of 17.2.", "The remaining notes are on the crystal's structure and ground state.", "Another structure of this formula, one from Alexandria in space group Cmcm, lies 22 meV per atom below the crystal."]}, "run_times": {"this_property": ["r²SCAN single point with band energies, 8 runs (7 atoms, 288 k-points): from 8 s (bands at 144 k-points) to 26 s (bands at 1,102 k-points) on 16 vCPUs, summing to 2.0 min.", "BoltzTraP2, band interpolation and Boltzmann transport, 4 runs (7 atoms, 6 bands): from 3 s (144 irreducible k-points) to 48 s (2,871 irreducible k-points) on 4 vCPUs (AMD EPYC), summing to 63 s.", "Together these used 36 vCPU-minutes."]}}